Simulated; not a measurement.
{"property": "binding energies and charge levels of a defect pair", "host": "wurtzite AlN", "formula": "AlN", "space_group": "P6_3mc", "defect": "Be on a site of Al next to Ti on a site of Al", "symbol": "Be_Al–Ti_Al", "method": "The defects' values and the gaps are calculated by DFT, and not measured. The main ones are the hybrid HSE06's, with PBE0's and r²SCAN's beside them where those were obtained. The program is the DFT code (and for some runs version 0.2.0), a plane-wave PAW code, at 420 eV, with one mean-value k-point in each supercell. In every functional the cell is held at r²SCAN's lattice, and the host's sites and the distances between them are r²SCAN's. At each charge r²SCAN relaxed many starts in the small cell (sites, bonds made or broken, spins and random moves), and the best of those in the main cell. HSE06 then relaxed the best few at the charges that might be stable, with further starts where a carrier might settle on one atom. PBE0, whose gap is wider, relaxed HSE06's lowest states again. Charged cells have Kumagai and Oba's correction (Phys. Rev. B 89, 195205), by our own code, with the static permittivity. Band edges are the perfect crystal's in the same functional, a hybrid's from a coarse mesh plus r²SCAN's change to a fine one, and they aren't shifted to the measured gap. As a check of the size, r²SCAN's lowest structures were relaxed again in the large cell. There is no spin–orbit coupling, dispersion term or vibrational energy. Each run's spin is collinear and fixed. Open shells with no net spin were tried only on dangling bonds in a covalent crystal, or where some moments had turned over by themselves. Holes on separate anions were mostly tried only with parallel spins, so their net spin is undecided.", "known_error": "Against 60 measured levels of pairs, most of them in Si and none a deep one in an oxide, this method's HSE06 missed by 0.09 eV on average and by at most 0.42, so close levels or spins may be in the wrong order, and 14 of the 60 came out metastable or at or beyond a band's edge. Against 18 measured binding energies HSE06 missed by 0.21 eV on average and by at most 0.74, nearly always binding too strongly. Other functionals' values weren't checked against measurements. Levels in wide-gap oxides and nitrides are probably less sure, since they move with the share of exact exchange. The large cell moved about 95% of r²SCAN's levels and bindings by 0.09 eV or less, though it tends to move a layered host's further. Searching 61 defects again, with three times the random moves, found a lower state in HSE06 for 5 of them, by 0.2 to 0.5 eV, and at 7 of 183 stable charges.", "definitions": "The two parts are nearest neighbours of their kinds of site, and an interstitial lies beside its partner or on an atom beside it. A binding energy is the separate parts' energy less the pair's, so it's positive where they attract. At a fixed charge the parts share it in the cheapest way that their counted states allow, which may leave a hole (h⁺) or an electron (e⁻) to the crystal. At a given Fermi level each has its own stable charge, and electrons come and go at that level. A neutral defect is the lowest of its neutral state and its charged ones with their carriers given to the crystal, at the band's edge or self-trapped. Each charge has the lowest sites, shape and spin that were found for it, so a level may join states on unlike sites. Levels are thermodynamic. Stable charges, structures and unlabelled values are HSE06's. A level at or just beyond an edge is of a localised state, and may lie inside the real gap, above all where HSE06's is too narrow. Another functional's values are for the same charges, from its own valence band, and may lie outside its own gap. They're left out where no such state was obtained in it, or its lowest isn't counted. A state isn't counted if a carrier has over 30% of its weight spread on the far half of the atoms, so shallow, hydrogen-like levels are missing, and such a donor or acceptor shows as charged across the gap. Nor is one in which the host breaks down at an extreme charge, by joining its anions with more holes than the parts bring or by further atoms leaving their sites, though most that have a milder charge's shape do count, as do most pairs with v_O at +2. Such states weren't searched in full. A state's energy is its cell's less the perfect cell's, with its electrons exchanged at the valence band's top and no reservoir for its atoms. Its nearest atoms are in Å from its middle. An atom's moment is the spin in its share of the cell, which can be a neighbour's dangling bond's. A small v is a vacancy.", "notes_with_values_in_HSE06_unless_they_name_another_method": [], "band_gap_eV": {"HSE06": 5.6, "PBE0": 6.32, "r2SCAN": 4.88}, "binding_energies": {"at_fixed_charge": [{"reaction": "Be_Al(0) + Ti_Al(+1) → Be_Al–Ti_Al(+1)", "binding_eV": {"HSE06": 0.09, "PBE0": 0.09, "r2SCAN": 0.09, "r2SCAN_in_the_large_cell": 0.09}}, {"reaction": "Be_Al(-1) + Ti_Al(+1) → Be_Al–Ti_Al(0)", "binding_eV": {"HSE06": 0.69, "PBE0": 0.69, "r2SCAN": 0.69, "r2SCAN_in_the_large_cell": 0.67}}, {"reaction": "Be_Al(-1) + Ti_Al(0) → Be_Al–Ti_Al(-1)", "binding_eV": {"HSE06": 0.18, "PBE0": 0.18, "r2SCAN": 0.2, "r2SCAN_in_the_large_cell": 0.19}}, {"reaction": "Be_Al(-1) + Ti_Al(-1) → Be_Al–Ti_Al(-2)", "binding_eV": {"HSE06": -0.43, "PBE0": -0.43, "r2SCAN": -0.42, "r2SCAN_in_the_large_cell": -0.43}}], "by_fermi_level_in_HSE06": [{"fermi_level": "the valence band's top", "reaction": "Be_Al(0) + Ti_Al(+1) → Be_Al–Ti_Al(+1)", "binding_eV": {"HSE06": 0.09}}, {"fermi_level": "mid-gap", "reaction": "Be_Al(-1) + Ti_Al(+1) → Be_Al–Ti_Al(0)", "binding_eV": {"HSE06": 0.69}}, {"fermi_level": "the conduction band's bottom", "reaction": "Be_Al(-1) + Ti_Al(-1) → Be_Al–Ti_Al(-2)", "binding_eV": {"HSE06": -0.43}}], "between_neutral_defects_in_HSE06": {"binding_eV": {"HSE06": 3.24}, "with_their_carriers_in_the_crystal": []}, "further_apart_in_r2SCAN": {"charge": 0, "about": "Some pairings beyond nearest neighbours, on the nearest pair's kinds of site, each relaxed once at its spin, with no search. A negative energy means that it's bound more strongly.", "pairings": [{"sites_apart_Å": 4.37, "energy_above_the_nearest_pair_eV": {"r2SCAN": 0.24}}, {"sites_apart_Å": 4.37, "energy_above_the_nearest_pair_eV": {"r2SCAN": 0.26}}]}}, "stable_charges_in_HSE06": [1, 0, -1, -2], "charge_transition_levels": [{"transition": "(+1/0)", "above_valence_band_eV": {"HSE06": 0.42, "PBE0": 0.8, "r2SCAN": -0.07, "r2SCAN_in_the_large_cell": -0.06}, "below_conduction_band_in_HSE06_eV": 5.18}, {"transition": "(0/-1)", "above_valence_band_eV": {"HSE06": 4.07, "PBE0": 4.44, "r2SCAN": 3.73, "r2SCAN_in_the_large_cell": 3.72}, "below_conduction_band_in_HSE06_eV": 1.53}, {"transition": "(-1/-2)", "above_valence_band_eV": {"HSE06": 5.56, "PBE0": 5.94, "r2SCAN": 5.02, "r2SCAN_in_the_large_cell": 5.0}, "below_conduction_band_in_HSE06_eV": 0.04}], "parts_alone": {"Be_Al": {"stable_charges_in_HSE06": [0, -1], "charge_transition_levels": [{"transition": "(0/-1)", "above_valence_band_eV": {"HSE06": 1.01, "PBE0": 1.39, "r2SCAN": 0.52, "r2SCAN_in_the_large_cell": 0.52}, "below_conduction_band_in_HSE06_eV": 4.58}]}, "Ti_Al": {"stable_charges_in_HSE06": [1, 0, -1], "charge_transition_levels": [{"transition": "(+1/0)", "above_valence_band_eV": {"HSE06": 3.56, "PBE0": 3.93, "r2SCAN": 3.25, "r2SCAN_in_the_large_cell": 3.25}, "below_conduction_band_in_HSE06_eV": 2.04}, {"transition": "(0/-1)", "above_valence_band_eV": {"HSE06": 4.95, "PBE0": 5.33, "r2SCAN": 4.4, "r2SCAN_in_the_large_cell": 4.38}, "below_conduction_band_in_HSE06_eV": 0.65}]}}, "states": [{"method": "HSE06", "charge": 2, "stable_for_fermi_levels_eV": null, "net_spin_μB": 0, "structure": "One Ti lies on a 4-fold site of Al, with 4 N at 1.91 to 1.92 Å. One Be lies 0.44 Å from a 4-fold site of Al, with 3 N at 1.69 to 1.76 Å. Those two atoms are 2.78 Å apart.", "energy_eV": {"HSE06": -1514.206}, "of_which_Kumagai_Oba_correction_eV": 0.758}, {"method": "HSE06", "charge": 1, "stable_for_fermi_levels_eV": [0.0, 0.42], "net_spin_μB": 1, "structure": "One Ti lies on a 4-fold site of Al, with 4 N at 1.91 Å. One Be lies 0.42 Å from a 4-fold site of Al, with 3 N at 1.70 to 1.77 Å. Those two atoms are 2.80 Å apart. Its largest moments, in μB, are 0.77 on N.", "energy_eV": {"HSE06": -1515.16}, "of_which_Kumagai_Oba_correction_eV": 0.214, "nearest_atoms": ["Ti 0.80 0.46 -1.05", "Be -0.80 -0.46 1.05", "N -0.76 -2.15 0.89", "N -2.24 0.42 0.89", "N 0.73 0.42 0.85", "N -0.78 -0.45 -1.62", "N 2.38 -0.45 -1.62", "N 0.80 2.29 -1.62", "N -0.75 -0.43 3.62"], "next_state_found": {"method": "HSE06", "higher_by_eV": {"HSE06": 0.07}, "net_spin_μB": 1, "structure": "One Be lies 0.40 Å from a 4-fold site of Al, with 3 N at 1.68 to 1.75 Å. One Ti lies on a 4-fold site of Al, with 4 N at 1.90 to 1.93 Å. Those two atoms are 2.83 Å apart. Its largest moments, in μB, are 0.78 on N."}}, {"method": "HSE06", "charge": 0, "stable_for_fermi_levels_eV": [0.42, 4.07], "net_spin_μB": 0, "structure": "One Be lies on a 4-fold site of Al, with 4 N at 1.79 to 1.93 Å. One Ti lies on a 4-fold site of Al, with 4 N at 1.86 to 1.96 Å. Those two atoms are 3.02 Å apart.", "energy_eV": {"HSE06": -1514.738}, "of_which_Kumagai_Oba_correction_eV": 0, "nearest_atoms": ["Be -0.77 0.45 -1.22", "Ti 0.77 -0.45 1.22", "N -2.25 -0.43 -1.73", "N -0.76 2.16 -1.73", "N 0.75 -0.43 -1.70", "N -0.78 0.45 0.71", "N 2.39 0.46 0.72", "N 0.79 -2.30 0.72", "N 0.80 -0.46 3.18"], "next_state_found": {"method": "HSE06", "higher_by_eV": {"HSE06": 0.02}, "net_spin_μB": 0, "structure": "One Ti lies on a 4-fold site of Al, with 4 N at 1.87 to 1.93 Å. One Be lies on a 4-fold site of Al, with 4 N at 1.79 to 1.99 Å. Those two atoms are 3.15 Å apart."}}, {"method": "HSE06", "charge": -1, "stable_for_fermi_levels_eV": [4.07, 5.56], "net_spin_μB": 1, "structure": "One Be lies on a 4-fold site of Al, with 4 N at 1.81 to 1.88 Å. One Ti lies on a 4-fold site of Al, with 5 N at 1.91 to 2.74 Å. Those two atoms are 2.86 Å apart. Its largest moments, in μB, are 0.87 on Ti.", "energy_eV": {"HSE06": -1510.668}, "of_which_Kumagai_Oba_correction_eV": 0.18, "nearest_atoms": ["Be -0.77 0.44 -1.12", "Ti 0.77 -0.44 1.12", "N -2.22 -0.46 -1.70", "N -0.72 2.15 -1.70", "N -0.84 0.49 0.70", "N 0.81 -0.47 -1.62", "N 2.52 0.47 0.73", "N 0.85 -2.42 0.73", "N 0.83 -0.48 3.26"], "next_state_found": {"method": "HSE06", "higher_by_eV": {"HSE06": 0.06}, "net_spin_μB": 1, "structure": "One Be lies on a 4-fold site of Al, with 4 N at 1.81 to 1.85 Å. One Ti lies on a 4-fold site of Al, with 4 N at 1.92 to 2.08 Å. Those two atoms are 3.07 Å apart. Its largest moments, in μB, are 0.86 on Ti."}}, {"method": "HSE06", "charge": -2, "stable_for_fermi_levels_eV": [5.56, 5.6], "net_spin_μB": 2, "structure": "One Ti lies on a 4-fold site of Al, with 5 N at 2.02 to 2.69 Å. One Be lies on a 4-fold site of Al, with 4 N at 1.72 to 1.93 Å. Those two atoms are 2.84 Å apart. Its largest moments, in μB, are 1.56 on Ti.", "energy_eV": {"HSE06": -1505.111}, "of_which_Kumagai_Oba_correction_eV": 0.757, "nearest_atoms": ["Ti -0.80 0.46 1.08", "Be 0.80 -0.46 -1.08", "N 0.91 -0.53 0.64", "N 2.24 0.46 -1.71", "N 0.72 -2.18 -1.71", "N -0.81 0.47 -1.62", "N -2.58 -0.53 0.72", "N -0.83 2.51 0.72", "N -0.84 0.48 3.37"]}, {"method": "HSE06", "charge": -3, "stable_for_fermi_levels_eV": null, "net_spin_μB": 3, "structure": "One Ti lies 0.30 Å from a 4-fold site of Al, with 4 N at 1.96 to 2.20 Å. One Be lies on a 4-fold site of Al, with 4 N at 1.68 to 1.91 Å. Those two atoms are 2.97 Å apart. Its largest moments, in μB, are 1.75 on Ti.", "energy_eV": {"HSE06": -1498.566}, "of_which_Kumagai_Oba_correction_eV": 1.692}], "search": {"charges_tried": [-4, -3, -2, -1, 0, 1, 2, 3, 4], "r2SCAN_relaxations_in_the_small_cell": 648, "r2SCAN_relaxations_in_the_main_cell": 60, "HSE06_relaxations": 14}, "host_crystal": {"lattice": "relaxed in r²SCAN", "primitive_cell_Å": ["3.1066 0.0000 0.0000", "-1.5533 2.6904 0.0000", "0.0000 0.0000 4.9785"], "atoms_Å": ["Al 0.0000 1.7936 0.0010", "Al 1.5533 0.8968 2.4902", "N 0.0000 1.7936 1.9008", "N 1.5533 0.8968 4.3900"], "static_permittivity_in_r2SCAN_xx_yy_zz": [7.7, 7.7, 9.1], "supercells": {"small": {"atoms": 72, "nearest_image_Å": 9.6}, "main": {"atoms": 160, "nearest_image_Å": 12.4, "matrix": [[-4, 0, 0], [1, -2, 2], [2, 5, 0]], "k_point": [0.188, 0.145, 0.25]}, "large": {"atoms": 320, "nearest_image_Å": 15.9}}}, "run_times": ["search of many r²SCAN relaxations, four at a time, in the small cell, 13 runs (72 atoms): 466 to 2,104 s each on 16 vCPUs (AMD EPYC).", "r²SCAN relaxation, in the main cell, 64 runs: 26 to 292 s each on 8 vCPUs (AMD EPYC, Intel Xeon).", "HSE06 band edges, in the primitive cell (4 atoms): 8 s on 32 vCPUs (AMD EPYC).", "r²SCAN band edges, in the primitive cell, 2 runs (4 atoms): 6 to 10 s each on 32 vCPUs (AMD EPYC).", "HSE06 relaxation, in the main cell, 15 runs: 5 to 13 s each on one H100.", "r²SCAN relaxation, in the large cell: 29 s on 32 vCPUs (AMD EPYC).", "r²SCAN relaxation, in the large cell, 4 runs: 5 to 7 s each on one H100.", "PBE0 relaxation, in the main cell, 5 runs: 4 to 8 s each on one H100.", "PBE0 band edges, in the primitive cell (4 atoms): 9 s on 32 vCPUs (AMD EPYC)."]}